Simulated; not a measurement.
{"formula": "Ti3Ir4Zn", "space_group": "Pmma", "property": "orbital make-up of the electronic states", "method": {"name": "r²SCAN, with Löwdin's projections of the states", "program": "our DFT code", "known_error": "In our tests on 61 crystals, our DFT code and VASP agreed within 0.05 eV on a centre and 1 point on a share nine times in ten, but another choice of orbitals often changes a share by 10 to 60% of itself, and typically moves a centre by 0.1 eV, or by 0.3 for an early metal's d and 0.7 for a metal's p."}, "notes": ["Our DFT code projects the states on free atoms' orbitals, made orthogonal by Löwdin's method, and our own script averages over energy, so counts and shares are approximate.", "A shell's centre is the mean energy of the middle 80% of its filled states, over all its element's atoms, and its marks are the means around their 10% and 90% points. Its count includes its share of the bonds, so a formally empty shell has one too.", "In our tests against measurement (in arXiv:1505.05245 and arXiv:2007.11150), r²SCAN put the d states of Zn and Cd 1.6 to 3.2 eV too high.", "Energies are from the Fermi level, and states are counted down to −12 eV, or −17 for Ti 3d and Zn 3d. A shell may have gaps between its marks, so its centre is a mean and needn't be a level. Weight in a distant band can pull a mark far out, and the centre too.", "Densities of states are of both spins, and are converged to about 5%, except beside narrow peaks and in dips. Those at the Fermi level are averaged over about 0.1 eV, so beside a steep edge they take in its tail.", "The rest of the states lies in shells that aren't named, such as most elements' outer s, or in no orbital, as between the atoms. Most metals' empty p shells aren't projected on, so their neighbours' counts and shares take in part of that weight.", "These states are calculated without spin–orbit coupling, which would split Ir 5d."], "values": {"filled_shells": {"Ti 3d": {"electrons_per_atom": 2.8, "centre_eV": -3.21, "lower_mark_eV": -5.6, "upper_mark_eV": -0.7}, "Ir 5d": {"electrons_per_atom": 8.1, "centre_eV": -3.63, "lower_mark_eV": -5.6, "upper_mark_eV": -1.7}, "Zn 3d": {"electrons_per_atom": 9.9, "centre_eV": -7.57, "lower_mark_eV": -7.7, "upper_mark_eV": -6.5}}, "states_at_the_fermi_level_per_eV_per_atom": 0.76, "mean_states_per_eV_per_atom_in_ranges_from_the_fermi_level": {"−1.5 to 0 eV": 0.41, "−0.3 to 0 eV": 0.69, "0 to 0.3 eV": 0.82, "0 to 1.5 eV": 1.15}, "shares_at_the_fermi_level_percent": {"Ti 3d": 45, "Ir 5d": 43, "the rest": 12}, "states_at_the_fermi_level_per_eV_per_atom_of_its_element": {"Ti 3d": 0.91, "Ir 5d": 0.65, "Zn 3d": 0.011}}, "structure": {"cell": {"a": 8.871, "b": 5.883, "c": 4.46}, "sites": [["Ti", "2a", 0, 0, 0], ["Ti", "2e", 0.25, 0, 0.4573], ["Ti", "2f", 0.25, 0.5, 0.4413], ["Ir", "4h", 0, 0.2471, 0.5], ["Ir", "4k", 0.25, 0.2506, 0.9441], ["Zn", "2b", 0, 0.5, 0]], "relaxed_in": "r²SCAN", "starting_structure": "a calculated one from the Alexandria database"}, "ground_state": {"method": "r²SCAN", "program": "our DFT code", "energy_above_hull_meV_per_atom": 57, "magnetic_order": "none"}, "notes_on_the_results": {"notes": ["Within 1.5 eV of the Fermi level the density of states, per eV and atom and averaged over about 0.1 eV, is highest (1.57) at +1.45 eV. Within 1.5 eV of the Fermi level it is lowest (0.11) at −0.55 eV."]}, "run_times": {"this_property": ["Our DFT code, r²SCAN single point with density of states (16 atoms, 192 k-points, 1,320-point k-mesh for the density of states): 49 s on 16 vCPUs (AMD EPYC)."]}}